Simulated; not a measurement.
{"formula": "Sr4RhTaO8", "space_group": "Cmmm", "property": "doping limits", "method": {"name": "r²SCAN supercells of the charged native defects, at one k-point, corrected for their size, and set against HSE06's band edges", "program": "VASP 6.6.1, with our DFT code for the band edges and the permittivity, and pydefect 0.10.1 for the correction", "known_error": "Where two crystals' limits differed by 0.75 eV or more, the one with the lower value had reached the higher measured carrier density in 26 of 26 p-type pairs, mostly against three oxides, and 36 of 47 n-type ones, and in wide gaps the limits can be too hopeful by 0.7 eV or more."}, "notes": ["The limits are from vacancies of Sr, Rh, Ta and O; interstitial Sr, Rh, Ta and O; the antisites O on Sr, O on Rh, O on Ta, Sr on O, Rh on O, Rh on Sr, Ta on O, Ta on Sr, Ta on Rh, Sr on Rh, Sr on Ta and Rh on Ta. Net charges are in brackets, with any spin. With its electrons paired, each is taken at its usual charges, or, if it has none, at growing charges of both signs, up to one that is too great for it, and beyond 4 only as far as its ions' full charges lead. Unpaired electrons are tried where one of those states has a level for them. A listed state needn't be the defect's stable one anywhere in the gap, and at a high charge may include carriers that the host traps beside it. The supercell has 84 atoms, and its images lie 11.1 Å apart. There, at one mean-value k-point, away from Γ, VASP relaxed 160 defect structures with PBEsol, and then, with r²SCAN, each defect's best at each charge that it held. A relaxation stops, often at its first step in the second functional, once it is predicted to gain under 4 meV more in the first or 8 meV in the second, and that gain is counted. One that runs out of steps may have up to 50 meV left. The size correction (after Kumagai and Oba) uses a static permittivity of 13 to 21 by axis.", "A limit is the Fermi level at which the first of these native defects costs nothing, and says nothing of whether a dopant dissolves or is shallow.", "The remaining notes are on the crystal's structure and ground state.", "In our tests on compounds of Rh, Ir, Pd, Pt or Au with oxygen or a halogen, the gap in r²SCAN was typically 30 to 50% narrower than HSE06's, which may itself be too wide."], "structure": {"cell": {"a": 5.574, "b": 12.697, "c": 5.568}, "sites": [["Sr", "4i", 0, 0.3524, 0], ["Sr", "4j", 0, 0.1453, 0.5], ["Rh", "2a", 0, 0, 0], ["Ta", "2c", 0.5, 0, 0.5], ["O", "4i", 0, 0.1642, 0], ["O", "4j", 0, 0.34, 0.5], ["O", "8o", 0.2529, 0, 0.2539]], "relaxed_in": "r²SCAN", "starting_structure": "a guess, made by putting other elements into another crystal's structure, and relaxing or resizing it with learned potentials"}, "values": {"host_band_gap_eV": 3.5, "p_type_limit_above_valence_band_eV": null, "n_type_limit_below_conduction_band_eV": 1.37, "growth_for_these_limits": "the best for each doping"}, "ground_state": {"method": "r²SCAN", "program": "our DFT code", "energy_above_hull_meV_per_atom": 0, "magnetic_order": "none"}, "notes_on_the_results": {"notes": ["Aligned by the mean electrostatic potential, HSE06's valence-band top lies 0.96 eV below r²SCAN's, and its conduction-band bottom 0.68 eV above r²SCAN's, whose gap is 1.86 eV with the supercell's settings. These values leave out spin–orbit coupling, which hardly changes the ground state's gap. In compounds of Rh, HSE06's gap may err either way, and the limits with it, which we haven't checked. The chemical potentials are bounded by the crystal's competing phases, calculated in our DFT code with r²SCAN at 0 K, and by O₂ at 1000 K and 1 bar, with free energies from CODATA and the NIST-JANAF tables. Any lower form of its own formula is ignored.", "p-type limit: not settled, since a calculation gave no energy for Ta on Sr (3+), which might pin first. The structures that did settle put it at 0.42 eV or more, counted from the valence-band top into the gap. With the Fermi level at that value, Ta on Rh (2+) costs nothing. This is with chemical potentials, counted from the elements at 0 K, of −4.96 eV for Sr, −1.20 eV for Rh, −9.96 eV for Ta and −1.10 eV for O, in equilibrium with O₂ gas at 1000 K and 1 bar, solid Sr₄RhO₆ from the Materials Project and solid Sr₂RhO₄ from the Materials Project.", "In that growth, with the Fermi level at the valence-band top, the formation energies, in the order in which the donors would pin it, are −0.85 eV for Ta on Rh (2+), 1.03 eV for the O vacancy (2+), 3.02 eV for interstitial Rh (3+), 5.74 eV for interstitial Ta (5+), 5.53 eV for Sr on O (4+), 10.17 eV for Ta on O (7+), 3.22 eV for interstitial Sr (2+), 3.29 eV for interstitial Rh (2+, spin 1/2), 1.72 eV for the O vacancy (+, spin 1/2), 10.47 eV for Ta on O (6+, spin 1/2), 5.30 eV for Rh on O (3+), 7.21 eV for interstitial Ta (4+, spin 1/2), 5.80 eV for Sr on O (3+, spin 1/2), 10.83 eV for Ta on O (5+), 2.50 eV for Rh on Sr (+), 10.33 eV for Ta on O (4+, spin 1/2), 5.39 eV for Rh on O (2+, spin 1/2), 6.58 eV for Sr on O (2+), 11.64 eV for Ta on O (3+), 4.20 eV for interstitial Rh (+), 5.98 eV for interstitial Sr (+, spin 1/2), 6.25 eV for Rh on O (+), 13.76 eV for Ta on O (2+, spin 1/2) and 15.76 eV for Ta on O (+). Where a defect costs more at a greater charge, by these energies it never takes that charge with the Fermi level in the gap. Ta on Rh (2+) has 6 O at 1.97 Å, where Rh had 6 O at 2.00 to 2.09 Å.", "n-type limit: 1.37 eV, counted from the conduction-band bottom into the gap. With the Fermi level there, Rh on Ta (2−) costs nothing. This is in the growth that favours n-type doping most, with chemical potentials, counted from the elements at 0 K, of −3.88 eV for Sr, 0.00 eV for Rh, −7.23 eV for Ta and −2.13 eV for O, in equilibrium with elemental Rh, solid Sr₆Ta₂O₁₁ (structure by analogy) and solid Sr₄Ta₂O₉ from Alexandria. The limit depends on how stable solid Sr₆Ta₂O₁₁ and solid Sr₄Ta₂O₉ really are, for which only a predicted structure was used.", "In that growth, with the Fermi level at the conduction-band bottom, the formation energies, in the order in which the acceptors would pin it, are −2.74 eV for Rh on Ta (2−), −2.41 eV for the Sr vacancy (2−), −3.31 eV for the Rh vacancy (3−), −5.47 eV for the Ta vacancy (5−), −3.14 eV for Rh on Ta (3−, spin 1/2), −4.08 eV for the Ta vacancy (4−, spin 1/2), −0.82 eV for Rh on Ta (−, spin 1/2), −3.97 eV for O on Rh (5−), −2.94 eV for O on Sr (4−), −4.71 eV for O on Ta (7−), −3.84 eV for O on Ta (6−, spin 1/2), −1.24 eV for interstitial O (2−), −3.02 eV for O on Ta (5−), −1.81 eV for Sr on Ta (3−), −1.46 eV for O on Rh (3−), −1.62 eV for O on Ta (4−, spin 1/2), −1.10 eV for O on Sr (3−, spin 1/2), 0.01 eV for Sr on Ta (2−, spin 1/2), 0.08 eV for O on Ta (3−, spin 1), 0.07 eV for O on Sr (2−), 0.77 eV for interstitial O (−, spin 1/2), 1.32 eV for Sr on Rh (−), 5.90 eV for Rh on O (3−), 5.70 eV for Rh on O (2−, spin 1/2), 4.11 eV for Rh on O (−), 18.40 eV for Ta on O (3−), 17.99 eV for Ta on O (2−, spin 1/2) and 12.78 eV for Ta on O (−). Where a defect costs more at a greater charge, by these energies it never takes that charge with the Fermi level in the gap. For Sr on O (2−) and Sr on O (4−) there is only a rough estimate from PBEsol, by which each would pin the Fermi level later. Rh on Ta (2−) has 6 O at 2.01 to 2.10 Å, where Ta had 6 O at 1.94 to 2.03 Å.", "O on Sr (2+), O on Sr (+), O on Rh (+), O on Ta (+), Rh on O (5+), Rh on O (4+), O on Rh (−), O on Ta (−) and O on Ta (2−) are left out, since each doesn't hold that charge here, and takes electrons from the valence band or from distant atoms. Whether a defect holds a charge was tested only in PBEsol or r²SCAN, so a state that is left out might be held with the Fermi level between r²SCAN's band edge and HSE06's. One of the runs for each of O on Sr (2+), Rh on O (5+), Sr on O (2−) and Sr on O (4−) gave no usable energy, so a cheaper form may have been missed."]}, "run_times": {"this_property": ["Our DFT code, r²SCAN single point (14 atoms, 48 k-points): 13 s on 4 vCPUs (Intel Xeon).", "Our DFT code, HSE06 single point with band energies (14 atoms, 48 k-points, bands at 3 k-points): 2.2 min on 16 vCPUs (Intel Xeon).", "Our DFT code, r²SCAN single point with band energies (14 atoms, 162 k-points, bands at 4 k-points): 22 s on 4 vCPUs (Intel Xeon).", "Our DFT code, r²SCAN DFPT Γ-point phonons, permittivity and Born charges with their ground state (14 atoms, 96 k-points, further k-points of its own for the field's response): 52 s on 16 vCPUs (AMD EPYC).", "pydefect, finite-size charge corrections, 207 runs: 2 to 5 s each on 4 vCPUs, summing to 9.5 min.", "Its runs, timed or not, include those on the perfect crystal, and any on an element, but not those behind its hull of competing phases."]}}